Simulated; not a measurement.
{"formula": "ReSbO2F8", "space_group": "P2_1/c", "property": "relaxed structure and formation energy", "method": {"name": "r²SCAN+rVV10", "program": "our DFT code", "known_error": "On crystals of molecules or chains in our tests, it missed measured formation enthalpies by 0.07 eV per atom and volumes by 3% on average; but in 131 F-rich crystals, r²SCAN+rVV10, mostly without a U, made every volume smaller than the measured one, by 6% on average. Its competing phases and elements may have used any of our builds. Put on one zero, their energies agreed within 0.13 meV per atom in nine of ten, but about one magnetic run in fifty ended in another state."}, "notes": ["A learned potential took the relaxation's first steps, and DFT finished it. No distortion of lower symmetry was looked for, except any that an order of spins or orbitals brings, so the crystal may be unstable against one.", "The values with spin–orbit coupling rest on a further run, with no atom moved. All the others leave it out. In our tests on six compounds, our DFT code and VASP differed by 0.01 eV per atom on average in the coupling's effect on the formation energy.", "The hull is built from a list of measured and predicted phases of these elements, in the same method. Most of those were relaxed by a learned potential and then loosely by DFT, which in a few left the potential's cell as it was.", "In our tests the cohesive energies of 22 transition metals missed by 0.4 eV per atom on average, and a compound carries its elements' errors in proportion.", "A label such as Sb1 counts that element's sites, in the structure's order.", "The formation energy is relative to hcp Re, rhombohedral Sb, O₂ molecules and F₂ molecules.", "Our list of phases has no other structure of this formula, so none was compared.", "The gap of a halide in r²SCAN+rVV10 is typically 25 to 35% too narrow, by our tests.", "With spin–orbit coupling a gap in r²SCAN+rVV10 is usually too narrow, so it needn't be nearer the real one than the gap without."], "caution": "Some of these results are doubtful; see the notes after them.", "values": {"formation_energy_eV_per_atom": -2.321, "energy_above_hull_meV_per_atom": 0, "cohesive_energy_eV_per_atom": 4.29, "band_gap_eV": 4.39, "gap_is_direct": false, "least_direct_gap_eV": 4.42, "density_g_per_cm3": 5.1, "volume_Å3_per_atom": 13.34, "magnetic_order": "none", "formation_energy_with_spin_orbit_eV_per_atom": -2.31, "band_gap_with_spin_orbit_eV": 4.2, "least_direct_gap_with_spin_orbit_eV": 4.24, "dimensions_of_bonding": 1, "is_polar": false, "nearest_neighbours_Å": {"Re–O": 1.66, "Re–F": 1.82, "Sb–F": 1.86}, "neighbours": {"Re": "2 O at 1.66 and 1.67 Å and 4 F (2 at 1.82 to 1.83 and 2 at 2.21 to 2.22 Å) [ReO₂F₄ octahedron, uneven bonds, angles 75 to 104°]", "Sb1 and Sb2": "6 F at 1.86 to 1.98 Å [SbF₆ octahedron]", "O1 and O2": "1 Re at 1.66 to 1.67 Å", "F1 and F8": "1 Re at 1.82 to 1.83 Å", "F2, F5, F6 and F7": "1 Sb at 1.86 to 1.87 Å", "F3 and F4": "1 Sb at 1.97 to 1.98 Å and 1 Re at 2.21 to 2.22 Å (Sb–F–Re 134 to 145°)"}, "shortest_distances_of_other_pairs_Å": {"Re–Sb": 3.85}, "lowest_mixture_of_other_formulas": [{"formula": "SbF5", "space_group": "I4/m", "share_of_atoms": 0.5, "formation_energy_eV_per_atom": -2.438, "structure_is_by_analogy": true}, {"formula": "ReO2F3", "space_group": "P2_1/c", "share_of_atoms": 0.5, "formation_energy_eV_per_atom": -2.163, "structure_is_from": "the Materials Project"}], "energy_above_that_mixture_meV_per_atom": -21}, "structure": {"cell": {"a": 5.381, "b": 9.828, "c": 12.243, "beta": 98.64}, "sites": [["Re", "4e", 0.3441, 0.2387, 0.2227], ["Sb", "2a", 0, 0, 0], ["Sb", "2c", 0, 0, 0.5], ["O", "4e", 0.4121, 0.1731, 0.8395], ["O", "4e", 0.4979, 0.0926, 0.2503], ["F", "4e", 0.0236, 0.1852, 0.2352], ["F", "4e", 0.0804, 0.5805, 0.6396], ["F", "4e", 0.1101, 0.0949, 0.6413], ["F", "4e", 0.2013, 0.1603, 0.0552], ["F", "4e", 0.1912, 0.6516, 0.0509], ["F", "4e", 0.2711, 0.0729, 0.4407], ["F", "4e", 0.2829, 0.5786, 0.4551], ["F", "4e", 0.4472, 0.6784, 0.861]], "relaxed_in": "r²SCAN+rVV10", "before_relaxation": {"source": "a calculated one from the Materials Project", "space_group": "P2_1/c", "cell": {"a": 5.762, "b": 10.41, "c": 12.924, "beta": 99.73}, "sites": [["Re", "4e", 0.3335, 0.2394, 0.2144], ["Sb", "2a", 0, 0, 0], ["Sb", "2c", 0, 0, 0.5], ["O", "4e", 0.4069, 0.1698, 0.824], ["O", "4e", 0.4767, 0.0992, 0.2479], ["F", "4e", 0.0295, 0.1937, 0.2294], ["F", "4e", 0.0731, 0.5789, 0.634], ["F", "4e", 0.1153, 0.1001, 0.6313], ["F", "4e", 0.19, 0.1538, 0.0557], ["F", "4e", 0.1918, 0.6404, 0.0534], ["F", "4e", 0.247, 0.0668, 0.4361], ["F", "4e", 0.2713, 0.574, 0.4603], ["F", "4e", 0.4679, 0.6901, 0.869]]}}, "measured": ["Measured at an unlisted temperature: a = 5.479 Å, b = 10.039 Å, c = 12.426 Å and β = 99.01° (Inorganic Chemistry, 2000; COD 4321018). The relaxed volume is 5.2% smaller. In the measured cell, the relaxed fractional coordinates put every atom within 0.12 Å of its measured place."], "notes_on_the_results": {"notes": ["Through its 2 O and 4 F, Re shares corners with 2 Sb. Through its 6 F, each Sb shares corners with 2 Re.", "The strongest bonds, judged by their lengths, form chains, and the shortest contact between those is O–F at 2.80 Å.", "The relaxed crystal is itself among the listed phases, one from the Materials Project, and the Materials Project or the COD lists a sample in its space group.", "No moments survive from a start with parallel spins.", "The band gap is indirect, from a point near k = (0.09, 0.04, −0.52) to the zone-boundary point k = (0.5, 0, −0.5). The least direct gap lies at Γ. Here k is in the reciprocal axes of the conventional cell.", "Its band edges weren't searched for again with spin–orbit coupling, so its gap with that may be too wide."]}, "run_times": {"relaxation_and_ground_state": ["The learned potential PET-MAD, first guess at the structure, which DFT may not use (48 atoms): 14 s on 4 vCPUs (Intel Xeon).", "Our DFT code, r²SCAN+rVV10 single point, 2 runs (48 atoms): 8 s (12 k-points) and 17 s (16 k-points, spin-polarised) on 16 vCPUs (AMD EPYC).", "Our DFT code, r²SCAN+rVV10 relaxation, 2 runs (48 atoms): 27 s (16 k-points, 9 steps) and 37 s (72 k-points, 2 steps) on 16 vCPUs.", "Our DFT code, r²SCAN+rVV10 single point with band energies, 3 runs (48 atoms, 16 k-points): from 13 s (bands at 10 k-points) to 33 s (bands at 55 k-points) on 16 vCPUs, summing to 62 s.", "Our DFT code, r²SCAN+rVV10+SOC single point with band energies (48 atoms, 12 k-points, bands at 15 k-points): 46 s on 16 vCPUs (AMD EPYC).", "Together these used 53 vCPU-minutes."]}}